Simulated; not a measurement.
{"formula": "EuTe", "space_group": "Fm-3m", "property": "the thermal expansion, the Grüneisen parameter, and the volume and bulk modulus when warm", "method": {"name": "quasi-harmonic phonons, starting from the crystal as relaxed in r²SCAN+rVV10", "program": "The DFT code; the learned potential PET-OMat", "settings": {"functional": "r2SCAN", "axes": false}, "run_in": "r²SCAN+rVV10", "by_quantity": ["bulk modulus: r²SCAN+rVV10, Reuss's bound at 300 K", "Grüneisen parameter, linear thermal expansion: r²SCAN+rVV10, quasi-harmonic to first order, at 300 K", "heat capacity: r²SCAN+rVV10, quasi-harmonic to first order, at constant pressure, with the electrons' part, if any, at 300 K", "mean linear thermal expansion: r²SCAN+rVV10, quasi-harmonic to first order"], "in_general": "Phonons at a few wavevectors are calculated with the crystal pulled and pushed, after relaxing it in the chosen functional. Grüneisen's relation gives the expansion, at the volume of 0 K. Further anharmonicity and magnetic disorder are left out. For 50 simple crystals at 300 K, PBEsol and r²SCAN were typically 5–10% off measurement, and one time in ten a quarter off (Adachi, 2009; Corruccini and Gniewek, 1961; others). The DFT code gives the forces and stresses. Our own scripts take the compliance and the phonons by finite differences, and sum over the modes. Learned potentials, on structures that they relaxed, usually guide the choice of wavevectors and swelling.", "caveats": ["Learned potentials only chose its wavevectors and screened its stability.", "Here the full approximation takes each frequency as a straight line in the strain. In our test on seven cubic crystals, a fifth to a third of its rise over the first-order value came from that simplification.", "The ground state's runs didn't search the filling of the open d or f shell, so a state of lower energy, perhaps with a gap, may have been missed.", "This first-order formula was chosen here over the full quasi-harmonic one because it matched measured expansions better, and this crystal may have been among those compared."]}, "values": {"mean_linear_thermal_expansion_at_300_K_by_r²SCAN+rVV10_in_10⁻⁶/K": 14.7, "mean_linear_thermal_expansion_from_300_to_1000_K_by_r²SCAN+rVV10_in_10⁻⁶/K": 14.5, "mean_Grüneisen_parameter_at_300_K_by_r²SCAN+rVV10": 1.39, "thermal_pressure_coefficient_at_300_K_by_r²SCAN+rVV10_in_MPa/K": 1.66, "Reuss_bulk_modulus_at_300_K_by_r²SCAN+rVV10_in_GPa": "36.0 (and 37.8 at 0 K without vibrations)", "heat_capacity_at_constant_pressure_at_300_K_by_r²SCAN+rVV10_in_J/(K·mol_of_atoms)": 25.2, "volume_at_300_K_with_vibrations_by_r²SCAN+rVV10_in_Å³_per_atom": "34.92 (and 34.43 without them)", "mean_linear_thermal_expansion_at_300_K_in_the_full_quasi-harmonic_approximation_by_r²SCAN+rVV10_in_10⁻⁶/K": 15.9, "share_of_the_positive_part_of_the_expansion_at_300_K_that_modes_with_a_negative_Grüneisen_parameter_cancel_by_r²SCAN+rVV10_in_%": 0}, "structure": {"cell": {"a": 6.507}, "sites": [["Eu", "4a", 0, 0, 0], ["Te", "4b", 0.5, 0.5, 0.5]], "relaxed_in": "r²SCAN+rVV10", "starting_structure": "a measured one from the Crystallography Open Database"}, "notes_on_the_results": {"notes": ["Thermal expansion, quasi-harmonic to first order, in the DFT code with r²SCAN+rVV10. The phonons are frozen waves at 6 special wavevectors, in supercells of up to 12 atoms, with the crystal pulled and pushed by up to 0.8%. As a check, a set that samples the zone more coarsely (5 special wavevectors, in supercells of up to 8 atoms) gives a mean coefficient of 14.3 × 10⁻⁶/K and a mean Grüneisen parameter of 1.34. Both sets were chosen by the learned potential PET-OMat, which gives 18.0 × 10⁻⁶/K for the mean coefficient, on a structure that the potential relaxed and DFT didn't.", "At 300 K the mean linear coefficient is 14.7 × 10⁻⁶/K. The mean coefficient is 12.9 at 100 K, 14.5 at 200 K, 14.8 at 400 K, 14.7 at 500 K, 14.5 at 700 K and 14.2 at 1000 K, and averages 14.5 from 300 to 1000 K. By 1300 K its mean length has changed by over 1.7%, beyond which this first-order theory isn't trusted. At face value, and if the crystal stays solid, it gives 13.8 at 1300 K. The modes and the stiffness are kept as at 0 K, so a real crystal's coefficient usually rises further when hot.", "At 300 K the coefficient is the mean Grüneisen parameter, 1.39, times the heat capacity, 1.19 J/(K cm³), over three times the bulk modulus, 37.4 GPa by Reuss's bound, all at the volume that zero-point motion gives at 0 K. The first two multiply to the thermal pressure coefficient, by which the pressure rises at fixed volume: 1.66 MPa/K. The full quasi-harmonic approximation, which lets the crystal soften as it swells, gives 15.9 × 10⁻⁶/K, which is no surer. Here the full approximation takes each frequency as a straight line in the strain. In our test on seven cubic crystals, a fifth to a third of its rise over the first-order value came from that simplification.", "The lowest third of the modes, at 56 cm⁻¹ on average and with 62% of their kinetic energy on Eu, have a Grüneisen parameter of 0.78, and add 2.8 × 10⁻⁶/K to the mean coefficient. For the middle third (97 cm⁻¹, 51% on Te) those are 1.65 and 5.8, and for the highest (119 cm⁻¹, 61% on Te) 1.89 and 6.6. In the coarser set of wavevectors the parameters differ from these by up to 0.08, and the frequencies by up to 2%. The electrons add −0.4 × 10⁻⁶/K to the mean coefficient. No mode at these wavevectors has a negative Grüneisen parameter.", "Zero-point motion changes the static crystal's volume by +0.32%, and warming to 300 K by a further +1.08%, which makes 34.92 Å³ per atom. That takes the bulk modulus from the static crystal's 37.8 GPa to 36.0. The heat capacity at 300 K is 24.8 J/(K·mol of atoms) at constant volume, and 25.2 at constant pressure. Of each, 0.3 is the electrons'.", "The calculated modes' frequencies follow, in cm⁻¹ at the volume of 0 K, with each one's Grüneisen parameter under an even pressure in brackets. At q = (1/6, 1/6, 1/6), which stands for 7.4% of the zone: 2 × 34 (1.74), 43 (1.12), 2 × 114 (2.00), 125 (1.47). At L, which stands for 3.7% of the zone: 2 × 80 (2.00), 2 × 97 (1.71), 112 (1.10), 112 (1.27). At q = (1/2, 1/6, 1/6), which stands for 22.2% of the zone: 46 (0.96), 50 (0.89), 88 (1.85), 106 (1.50), 115 (2.02), 123 (1.55). At q = (1/2, 1/2, 1/6), which stands for 22.2% of the zone: 57 (0.64), 79 (2.08), 98 (1.68), 100 (1.48), 108 (1.47), 121 (1.69). At q = (5/6, 1/6, 1/6), which stands for 22.2% of the zone: 54 (0.82), 59 (0.66), 71 (0.37), 115 (2.06), 120 (2.00), 121 (1.93). At q = (5/6, 1/2, 1/6), which stands for 22.2% of the zone: 62 (0.53), 65 (0.62), 92 (1.53), 102 (1.61), 119 (2.02), 120 (1.93). Here q is in the reciprocal axes of the conventional cell.", "In DFT the crystal is stable at the wavevectors that were calculated, near the volume that zero-point motion gives it, and hasn't been tested elsewhere. The electrons are smeared by 0.25 eV, which can hide an instability that comes from states near the Fermi level. The crystal is stable throughout the zone in the learned potential PET-OMat, on a structure that the potential relaxed and DFT didn't. Left out are defects, melting and other changes of phase, and any anharmonicity beyond the modes' shift with strain. The spins keep their order at 0 K, so what its loss does to the volume, which makes Invar and other magnets shrink, is left out too. Eu keeps one valence at every temperature here, though in some real metals that changes, and the volume with it."]}, "run_times": {"this_calculation": ["The learned potential PET-OMat, relaxation, and quasi-harmonic phonons in supercells (2-atom unit cell): 23 s on 4 vCPUs (AMD EPYC).", "r²SCAN+rVV10 single point, 6 runs (2 atoms, 15×15×15 k-mesh, spin-polarised): 24 to 51 s each on 4 vCPUs, summing to 3.1 min.", "r²SCAN+rVV10 single point, 32 runs (spin-polarised): from 2.4 min (8 atoms, 100 k-points) to 16 min (12 atoms, 100 k-points) on 16 vCPUs, summing to 3.9 h.", "Together these used 62 vCPU-hours."]}}